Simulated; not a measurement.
{"formula": "Sr2ZrVO6", "space_group": "P-1", "property": "lattice thermal conductivity", "of": {"temperature_K": 300}, "method": {"name": "the phonons' Boltzmann equation with three-phonon, four-phonon and isotope scattering but none by spins, and wave-like tunnelling between branches, on forces from r²SCAN+U", "program": "The DFT code, phono3py 4.13 and FourPhonon 1.3, with our own scripts for the force constants", "known_error": "Our test against measurement left out runs that failed such a check."}, "notes": ["The crystal is taken as perfectly ordered, and any mixing of its elements on one kind of site, as in a solid solution, would usually lower the conductivity, and greatly if their masses differ widely.", "The forces are those of the antiferromagnetic state that was calculated, at 0 K. Heat that the spins carry is left out, and so is their scattering of phonons. That scattering would lower the lattice's part, above all where the spins are disordered. In our test at 300 K, MnF₂, MnO and MnTe, and NiO and Fe₂O₃ with a U, came out at 0.7 to 1.4 times their measured conductivities, but Cr₂O₃ at 3.4 times.", "An element's sites are numbered in the order in which the structure lists them.", "Wavevectors q are in the reciprocal axes of the conventional cell.", "The remaining notes are on the crystal's structure and ground state.", "The crystal's structure is within 0.1 Å of space group C2/m.", "r²SCAN+U can choose the wrong magnetic order, or give one to a crystal that really has none.", "A U can give moments to a compound with one d electron that really has none, as it does the metal SrVO₃, and VO₂, whose ions really pair.", "With a U, an order of the d orbitals can distort a crystal far more than it really does."], "caution": "Some of these results are doubtful; see the notes after them.", "structure": {"cell": {"a": 5.59, "b": 5.599, "c": 5.637, "alpha": 119.17, "beta": 119.09, "gamma": 91.09}, "sites": [["Sr", "2i", 0.2512, 0.7506, 0.5016], ["Zr", "1a", 0, 0, 0], ["V", "1e", 0.5, 0.5, 0], ["O", "2i", 0.2234, 0.3024, 0.9963], ["O", "2i", 0.2581, 0.2577, 0.5115], ["O", "2i", 0.2957, 0.7832, 0.9998]], "relaxed_in": "r²SCAN+U (U = 1 eV on V)", "starting_structure": "a calculated one from the Materials Project"}, "values": {"conductivity_W_per_m_K": null}, "ground_state": {"method": "r²SCAN+U", "program": "dft", "energy_above_hull_meV_per_atom": 21, "magnetic_order": "antiferromagnetic"}, "notes_on_the_results": {"notes": ["Those differ slightly, which adds to the error of any difference between the runs, and can by itself fail a check.", "The conductivity isn't settled, since the fitted force constants miss the cubic forces by 33.5%, where the limit is 25%. That is a failure of the fit, which in a magnet or a metal can come of the electrons changing their state as the atoms move.", "The solution itself came to 3.64 W/(m K), as a mean over directions. That and the figures below may be far off, and count as no values. The force constants were fitted to the forces in 70 randomly displaced supercells, with Born charges found by perturbation theory with PBEsol+U, on the crystal as relaxed in that, with a U of 2.4 eV on V.", "By direction, the solution came to 3.42 W/(m K) along a, 3.49 along b and 3.79 along c, and its principal values are 3.24, 3.68 and 3.99. The lowest lies 40° from a.", "The heat capacity is 2.65 MJ/(m³ K). In displacements as large as classical thermal motion's, the cubic forces are 15% of the harmonic ones. The strongest bonds set that figure, which says little of a loosely held atom. Over all the modes, most of which carry little heat, the phonons' widths are on average 3.7% of their frequencies. Four-phonon collisions make 9% of the scattering of those that carry the heat.", "Half of the heat is carried by phonons below 149 cm⁻¹, and nine tenths below 335, in a spectrum that reaches 820. Half is carried by free paths of over 2.8 nm, in modes that hold 8.3% of the heat capacity. Half is carried by phonons that are faster than 2.8 km/s, and half by those that live longer than 1.3 ps. These medians follow whichever modes still carry the heat, so more scattering can raise them.", "By frequency, in steps of 50 cm⁻¹ from zero, the shares of the heat are 15, 24, 11, 20, 9, 7, 5 and 4%, with 4% above 400. By branch, counted from the lowest at each wavevector, the first 6 carry 13, 17, 9, 5, 2 and 2%, and the other 24 together 53%.", "These are the 8 modes with the largest shares of the heat on this mesh of 1,089 wavevectors, each with its number of equivalent wavevectors, its frequency, speed and lifetime, and their joint share: branch 3 at q = (0, 1/11, 0), ×2, 48 cm⁻¹, 7.0 km/s, 8.4 ps, 1.4%; branch 3 at q = (1/11, 0, 0), ×2, 48 cm⁻¹, 6.9 km/s, 6.7 ps, 1.1%; branch 2 at q = (1/11, 0, 0), ×2, 27 cm⁻¹, 4.0 km/s, 16 ps, 0.9%; branch 2 at q = (0, 0, 1/9), ×2, 39 cm⁻¹, 3.9 km/s, 18 ps, 0.9%; branch 2 at q = (1/11, −1/11, 0), ×2, 31 cm⁻¹, 3.7 km/s, 16 ps, 0.8%; branch 3 at q = (0, 0, 1/9), ×2, 67 cm⁻¹, 6.7 km/s, 5.1 ps, 0.8%; branch 3 at q = (0, 1/11, −1/9), ×2, 53 cm⁻¹, 6.5 km/s, 4.3 ps, 0.7%; branch 2 at q = (0, 1/11, 0), ×2, 27 cm⁻¹, 4.0 km/s, 12 ps, 0.7%. The modes nearest Γ also stand for the longer waves that the mesh misses, so their shares, and those of the lowest frequencies, depend on the mesh.", "It would be 8% higher without four-phonon scattering, the same with one isotope of each element, and 2% lower by relaxation times, which treat every collision as resisting the flow. Tunnelling between modes gives 19% of it, or 0.70 W/(m K), which is left out of the shares of the heat above. Our own correction for the longest sound waves, which phono3py's mesh samples poorly, gives 5% of the conductivity. In grains of 100 nm, whose walls scatter every phonon, it is 3.37 W/(m K), or 93% as much. That includes 0.70 W/(m K) of tunnelling, which was calculated again with the walls' scattering added to the modes' widths. Of the heat in those grains, tunnelling aside, half is carried below 156 cm⁻¹ and nine tenths below 344, and the lowest three branches carry 33%. With tunnelling, the conductivity within such a grain is 3.19 W/(m K) along a, 3.25 along b and 3.56 along c. Tunnelling isn't calculated again for the mean values without four-phonon scattering and with one isotope of each element, but is held at 0.70 W/(m K).", "By the fitted force constants, the lowest optical mode at Γ is 50 cm⁻¹, with 91% of its kinetic energy on O (50% on O2 and 32% on O1); and the lowest mode of the waves that double the cell, at q = (1/2, 1/2, 0), is 57 cm⁻¹, with 77% of its kinetic energy on O (39% on O2 and 38% on O1) and 23% on Sr. A mode can be low because its atoms are heavy, so these shares needn't show which atom is held most loosely.", "A separate calculation of its harmonic spectrum, by frozen waves, found no imaginary mode at its own wavevectors.", "The remaining notes are on the crystal's structure and ground state.", "The crystal's relaxation began in space group Fm-3m with 10 atoms in the primitive cell, and didn't keep that symmetry."]}, "run_times": {"this_property": ["Drawing of randomly displaced supercells: 3 s on 4 vCPUs (Intel Xeon).", "r²SCAN+U single point, 72 runs (spin-polarised): from 37 s (60 atoms, 2×2×2 k-mesh) to 7.4 min (100 atoms, 6 k-points) on 16 vCPUs (AMD EPYC), summing to 2.4 h.", "r²SCAN+U single point, with its SCF unconverged, 2 runs (spin-polarised): 12 min (100 atoms, 6 k-points) and 16 min (80 atoms, 12 k-points) on 16 vCPUs (AMD EPYC).", "r²SCAN+U single point, 2 runs (spin-polarised): 21 min (80 atoms, 12 k-points) and 38 min (100 atoms, 6 k-points) on 32 vCPUs.", "PBEsol+U single point, 4 runs (20 atoms, spin-polarised): from 11 s (24 k-points, light settings) to 26 s (36 k-points) on 4 vCPUs (AMD EPYC), summing to 69 s.", "PBEsol+U single point (20 atoms, 192 k-points, spin-polarised): 28 s on 16 vCPUs (AMD EPYC).", "PBEsol+U search for the lowest filling of the orbitals, 2 runs (20 atoms, 12 k-points, spin-polarised, light settings): 7 to 87 s each on 4 vCPUs (AMD EPYC).", "PBEsol+U relaxation, 2 runs (20 atoms, spin-polarised): 27 s (150 k-points, 2 steps) and 58 s (72 k-points, 14 steps) on 16 vCPUs (AMD EPYC).", "PBEsol+U single point with band energies, 2 runs (20 atoms, 150 k-points, spin-polarised): 32 s (bands at 75 k-points) and 47 s (bands at 275 k-points) on 16 vCPUs (AMD EPYC).", "PBEsol+U DFPT permittivity and Born charges with their ground state (20 atoms, 96 k-points, further k-points of its own for the field's response, spin-polarised): 2.9 min on 16 vCPUs (AMD EPYC).", "phono3py and FourPhonon, phonon Boltzmann transport with three-phonon scattering and randomly sampled four-phonon processes, after a fit of force constants to given forces (10 atoms, 1,089 three-phonon q-points): 16 min on 16 vCPUs (AMD EPYC).", "Together these used 83 vCPU-hours."]}}